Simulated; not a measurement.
{"formula": "Na2ZnCl4", "space_group": "Pnma", "property": "electric field gradients and quadrupole couplings", "method": {"name": "r²SCAN", "program": "our DFT code", "known_error": "In our tests on 74 crystals, 83 quadrupole couplings of various elements lay typically 10% from the measured ones, and within 25% four times in five, though small ones can be far off."}, "notes": ["The gradients are for atoms at rest. Vzz is the tensor's principal value of largest size. A coupling is the size of eQVzz/h, for the isotope's tabulated quadrupole moment Q (Stone, IAEA, INDC(NDS)-0833, 2021). A site's number counts its element's sites in the structure's order.", "The remaining notes are on the crystal's structure and ground state.", "The gap of a halide in r²SCAN is typically 25 to 35% too narrow, by our tests."], "caution": "The crystal's structure or ground state is in some doubt; see the notes after the results.", "structure": {"cell": {"a": 13.672, "b": 8.025, "c": 6.385}, "sites": [["Na", "4a", 0, 0, 0], ["Na", "4c", 0.23, 0.25, 0.4912], ["Zn", "4c", 0.4085, 0.25, 0.9116], ["Cl", "4c", 0.0623, 0.25, 0.7322], ["Cl", "4c", 0.4085, 0.25, 0.2626], ["Cl", "8d", 0.1656, 0.5255, 0.2595]], "relaxed_in": "r²SCAN", "starting_structure": "a calculated one from the Materials Project"}, "values": {"sites": {"Na1": {"Vzz_1e21_V_per_m2": -0.24, "asymmetry": 0.6, "isotope": "23Na", "quadrupole_coupling_size_MHz": 0.616, "highest_NQR_line_MHz": 0.326}, "Na2": {"Vzz_1e21_V_per_m2": 0.23, "asymmetry": 0.21, "isotope": "23Na", "quadrupole_coupling_size_MHz": 0.568, "highest_NQR_line_MHz": 0.286}, "Zn": {"Vzz_1e21_V_per_m2": -1.66, "asymmetry": 0.37, "isotope": "67Zn", "quadrupole_coupling_size_MHz": 4.89, "highest_NQR_line_MHz": 1.43}, "Cl1": {"Vzz_1e21_V_per_m2": 8.98, "asymmetry": 0.2, "Vzz_axis": "towards a neighbouring Zn", "isotope": "35Cl", "quadrupole_coupling_size_MHz": 17.7, "highest_NQR_line_MHz": 8.93}, "Cl2": {"Vzz_1e21_V_per_m2": 11.2, "asymmetry": 0.08, "Vzz_axis": "along c (towards a neighbouring Zn)", "isotope": "35Cl", "quadrupole_coupling_size_MHz": 22.1, "highest_NQR_line_MHz": 11.1}, "Cl3": {"Vzz_1e21_V_per_m2": 9.41, "asymmetry": 0.1, "Vzz_axis": "towards a neighbouring Zn", "isotope": "35Cl", "quadrupole_coupling_size_MHz": 18.6, "highest_NQR_line_MHz": 9.31}}}, "ground_state": {"method": "r²SCAN", "program": "our DFT code", "energy_above_hull_meV_per_atom": 0, "magnetic_order": "none"}, "notes_on_the_results": {"notes": ["By Löwdin's projections, Cl1's p orbital along the axis of Vzz holds 1.83 electrons, and the two across it 1.95 each on average; Cl2's p orbital along the axis of Vzz holds 1.81 electrons, and the two across it 1.95 each on average; Cl3's p orbital along the axis of Vzz holds 1.83 electrons, and the two across it 1.95 each on average. These counts move charge from anions to cations, so they compare only between sites with like neighbours, and to about 0.03 electron. In our tests an imbalance of under 0.2 electron followed the gradient poorly.", "The remaining notes are on the crystal's structure and ground state.", "Only estimates put some other structures of this formula higher, so one may still be lower. They rest partly on a stored DFT result in ABINIT's r²SCAN, shifted by a fit to the scale of our DFT code's r²SCAN, and partly on structures that a learned potential relaxed, and DFT didn't."]}, "run_times": {"this_property": ["Our DFT code, r²SCAN single point with electric field gradients (28 atoms, 60 k-points): 11 s on 16 vCPUs (AMD EPYC).", "Our DFT code, r²SCAN single point (28 atoms, 60 k-points): 16 s on 16 vCPUs (AMD EPYC).", "Together these used 7.2 vCPU-minutes."]}}